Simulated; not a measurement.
{"formula": "TaRh2Zn", "space_group": "I4/mmm", "property": "plasma frequency and Fermi velocity", "method": {"name": "r²SCAN", "program": "The DFT code and BoltzTraP2 26.3.1", "known_error": "In our tests on 28 metals, its plasma frequencies missed the measured ones by 13% in the median and were mostly too high, most of all in the magnets Fe and FeSn, at 1.7 and 2.6 times the measured."}, "notes": ["BoltzTraP2 interpolated the bands from 301 irreducible k-points. The sums over the Fermi surface are at 300 K, without spin–orbit coupling. The plasma frequency is Drude's, unscreened. All electrons are taken to have one mean free path λ, which isn't calculated. Correlations that make electrons heavier are left out."], "structure": {"cell": {"a": 4.097, "c": 6.914}, "sites": [["Ta", "2a", 0, 0, 0], ["Rh", "4d", 0, 0.5, 0.25], ["Zn", "2b", 0, 0, 0.5]], "relaxed_in": "r²SCAN", "starting_structure": "a calculated one from the Open Quantum Materials Database"}, "values": {"plasma_frequency_eV": 4.98, "rms_fermi_velocity_1e5_m_per_s": 6.95, "resistivity_times_mean_free_path_1e-16_ohm_m2": 14.0, "lowest_plasma_frequency_eV": 2.52, "highest_plasma_frequency_eV": 7.86, "resistivity_times_mean_free_path_along_best_axis_1e-16_ohm_m2": 5.68, "resistivity_times_mean_free_path_along_worst_axis_1e-16_ohm_m2": 52.4}, "ground_state": {"method": "r²SCAN", "program": "dft", "energy_above_hull_meV_per_atom": 0, "magnetic_order": "none"}, "notes_on_the_results": {"notes": ["The plasma frequency is 2.52 eV in the ab plane and 7.86 along c, with a root mean square of 4.98. On their own k-mesh, these sums have 0.28 states per eV and atom at the Fermi level.", "The resistivity times λ is 52.4 × 10⁻¹⁶ Ω m² in the ab plane and 5.68 along c, with a harmonic mean of 14.0."]}, "run_times": {"this_property": ["r²SCAN single point with band energies, 3 runs (4 atoms, 800 k-points): from 9 s (bands at 126 k-points) to 11 s (bands at 301 k-points) on 4 vCPUs (AMD EPYC), summing to 30 s.", "BoltzTraP2, band interpolation and Boltzmann transport, 2 runs (4 atoms, 4 bands): 9 s (126 irreducible k-points) and 9 s (301 irreducible k-points) on 4 vCPUs (Intel Xeon).", "Together these used 3.2 vCPU-minutes."]}}